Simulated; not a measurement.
{"formula": "CsNpO2(CO3)", "space_group": "P6_3/mmc", "property": "refractive index and optical absorption", "method": {"name": "r²SCAN by independent particles, moved to HSE06's gap, without excitons, local fields, phonons or spin–orbit coupling", "program": "dft", "known_error": "We have no test on magnets, and in our tests on 54 other crystals with direct gaps over 1.2 eV, it missed the refractive index measured below the gap by 3% on average."}, "notes": ["Spin–orbit coupling, which is left out, splits a partly filled f shell, and may change the gap and this spectrum markedly.", "The onsets share the error of HSE06's gap. We have no test on such magnets, and in our tests on four magnetic dioxides of actinides HSE06 missed the measured gap by 0.3 eV on average.", "The remaining notes are on the crystal's structure and ground state.", "A partly filled 5f shell has several states in r²SCAN, and a calculation can end in one that is up to 0.1 eV per atom above the lowest, with another gap and another ranking of the magnetic orders.", "The ground state's moments on neptunium are the spins alone, without the orbital moments that spin–orbit coupling brings. The real moments on neptunium, and their order, may be quite different, or they may vanish.", "r²SCAN puts the filled 5f levels of neptunium too high and the empty ones too low, so the real gap may be much wider than r²SCAN's, as it was by 1.5 to 2 eV in our tests of three dioxides.", "r²SCAN can choose the wrong magnetic order, or give one to a crystal that really has none."], "caution": "Some of these results are doubtful; see the notes after them.", "values": {"refractive_index_at_long_wavelengths": 1.67, "electronic_permittivity": 2.79, "refractive_index_at_589_nm": 1.69, "refractive_index_at_589_nm_by_polarisation": {"across c": 1.64, "along c": 1.77}, "birefringence_at_long_wavelengths": 0.121, "birefringence_at_589_nm": 0.125, "abbe_number": 65, "onset_of_direct_absorption_at_1_per_μm_eV": 4.85, "onset_above_band_gap_eV": 0.8, "onset_of_direct_absorption_at_10_per_μm_eV": 7.62, "direct_absorption_at_589_nm_per_μm": 0, "efficiency_of_an_ideal_solar_cell_0.5_μm_thick_by_direct_absorption_percent": 0.0}, "structure": {"cell": {"a": 5.132, "c": 12.137}, "sites": [["Cs", "2a", 0, 0, 0], ["Np", "2c", "1/3", "2/3", 0.25], ["C", "2d", "1/3", "2/3", 0.75], ["O", "4f", "1/3", "2/3", 0.1], ["O", "6h", 0.8111, 0.6222, 0.25]], "relaxed_in": "r²SCAN", "starting_structure": "a guess, made by putting other elements into another crystal's structure, and relaxing or resizing it with learned potentials"}, "ground_state": {"method": "r²SCAN", "program": "dft", "energy_above_hull_meV_per_atom": 0, "magnetic_order": "antiferromagnetic", "kind_of_order_is_decided_in_this_method": false}, "notes_on_the_results": {"notes": ["Every transition is moved up by 2.31 eV, which makes the least direct gap 4.12 eV, as in HSE06. The band gap in HSE06 is 4.05 eV, and without phonons nothing is absorbed between the two.", "The transition across r²SCAN's least direct gap is forbidden or nearly so: its Kane energy 2|p|²/m is under 0.01 eV. No transition at that point up to 3.0 eV higher has a mean Kane energy of 1 eV.", "Direct absorption that is under 1 per μm, but can still matter in a thick piece, begins at the least direct gap of 4.12 eV.", "Some polarisation reaches 1 per μm at 4.12 eV, and each has done so by 6.71 eV. But they don't all reach it at once until 7.34 eV. By axis, it is first reached at 4.12 eV across c and 6.70 eV along c.", "Up to 11 eV, the mean ε₂, smoothed by 0.1 eV, has peaks of 1.4 at 8.3 eV, 2.6 at 9.0 eV and 3.8 at 10.1 eV.", "The shift exceeds the gap that it corrects, so the strength of the absorption near the edge is uncertain. Where that absorption is strong, the index is uncertain too, even at long wavelengths. In a magnet one shift for all transitions is crude, and those within an ion's own shell, which colour many such crystals, are missing. Its magnetic order, with its orbitals, has less symmetry than the given structure, and so adds to any difference between polarisations. Domains, or warmth, would average that part out. Local fields, which are strong in a molecule or a molecular ion, would lower the index most along its bonds, and can halve the birefringence, though they hardly changed a carbonate's. With Np, spin–orbit coupling could lower the edge by anything from almost nothing to about 1.2 eV, and no value from this spectrum is corrected for that. If p, d or f levels of Np form a band edge, spin–orbit coupling mixes them, which can brighten a weak or forbidden transition, though not one that parity forbids, and can shrink the spread between polarisations. r²SCAN misplaces the f levels of Np, so the transitions from or to them are unreliable.", "The order of its spins splits polarisations that the given structure makes alike, so the spread of the onsets is unsure, and the birefringence may owe something to that order.", "The remaining notes are on the crystal's structure and ground state.", "The magnetic order is undecided, since the lowest states are too close to rank with confidence.", "The gap depends on the order: in r²SCAN and on the same k-points, another state, with a net moment of 2.0 μB per formula unit, has a gap that is 0.12 eV narrower.", "In its magnetic order, a distortion strains the crystal by up to 0.4% and shifts atoms by up to 0.03 Å, which is averaged out in the structure that is given."]}, "run_times": {"this_property": ["HSE06 single point with band energies, 2 runs (32 atoms, 15 k-points, bands at 6 k-points, spin-polarised): 12 to 27 min each on 16 vCPUs.", "PBEsol+U single point, 2 runs (32 atoms, 6 k-points, spin-polarised): 37 s to 2.9 min each on 4 vCPUs (Intel Xeon).", "PBEsol+U search for the lowest filling of the orbitals (32 atoms, 6 k-points, spin-polarised, light settings): 3.1 min on 4 vCPUs (Intel Xeon).", "r²SCAN single point with independent-particle optics, 2 runs (32 atoms, 80 k-points, spin-polarised): 2.1 min (1 k-point for the optics, 97 empty bands) and 52 min (159 empty bands, k·p interpolation between the k-points) on 16 vCPUs.", "Together these used 25 vCPU-hours."]}}